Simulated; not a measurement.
{"formula": "Ba3Cu2Sc2O5S2", "space_group": "I4/mmm", "property": "refractive index and optical absorption", "method": {"name": "r²SCAN by independent particles, moved to HSE06's gap, without excitons, local fields, phonons or spin–orbit coupling", "program": "dft", "known_error": "In our tests on 54 crystals with direct gaps over 1.2 eV, it missed the refractive index measured below the gap by 3% on average, while Abbe numbers were about a quarter too high, and absorption near the edge was often only half the measured."}, "notes": ["The onsets share the error of HSE06's gap. In our tests on 80 compounds of Cu or Ag, HSE06 missed the measured gap by 0.35 eV on average, and was usually too narrow.", "Coordinates of k are in the reciprocal axes of the conventional cell.", "The remaining notes are on the crystal's structure and ground state.", "r²SCAN puts Cu's and Ag's filled d levels too high, so such a compound's gap is typically 0.8 to 1.5 eV too narrow, and can close."], "values": {"refractive_index_at_long_wavelengths": 2.23, "electronic_permittivity": 4.99, "refractive_index_at_589_nm": 2.32, "refractive_index_at_589_nm_by_polarisation": {"across c": 2.34, "along c": 2.29}, "birefringence_at_long_wavelengths": 0.036, "birefringence_at_589_nm": 0.05, "abbe_number": 18, "onset_of_direct_absorption_at_1_per_μm_eV": 3.44, "onset_above_band_gap_eV": 0.46, "onset_of_direct_absorption_at_10_per_μm_eV": 4.04, "direct_absorption_at_589_nm_per_μm": 0, "efficiency_of_an_ideal_solar_cell_0.5_μm_thick_by_direct_absorption_percent": 1.5}, "structure": {"cell": {"a": 4.136, "c": 27.257}, "sites": [["Ba", "2a", 0, 0, 0], ["Ba", "4e", 0, 0, 0.1462], ["Cu", "4d", 0, 0.5, 0.25], ["Sc", "4e", 0, 0, 0.4272], ["O", "2b", 0, 0, 0.5], ["O", "8g", 0, 0.5, 0.0832], ["S", "4e", 0, 0, 0.2969]], "relaxed_in": "r²SCAN", "starting_structure": "a calculated one from the Open Quantum Materials Database"}, "ground_state": {"method": "r²SCAN", "program": "dft", "energy_above_hull_meV_per_atom": 27, "magnetic_order": "none"}, "notes_on_the_results": {"notes": ["Every transition is moved up by 0.95 eV, which makes the least direct gap 2.97 eV, as in HSE06. That is also its band gap.", "The transition across r²SCAN's least direct gap, at the zone-boundary point k = (0, 0, 1), is forbidden or nearly so: its Kane energy 2|p|²/m is under 0.01 eV. The first transition at that point whose mean Kane energy is 1 eV or more lies 0.69 eV higher.", "Direct absorption that is under 1 per μm, but can still matter in a thick piece, begins at the least direct gap of 2.97 eV.", "Some polarisation reaches 1 per μm at 3.41 eV, and at 3.86 eV all of them do, a spread of 0.45 eV. By axis, it is first reached at 3.41 eV across c and 3.86 eV along c.", "Up to 10 eV, the mean ε₂, smoothed, has peaks of 4.5 at 4.7 eV and 8.3 at 7.9 eV.", "Sunlight (AM1.5G) offers 2.0 mA/cm² above the band gap of 2.97 eV, of which a film 500 nm thick on a mirror, with no reflection at its front, absorbs 0.6. With only the radiative loss of a perfect absorber with that gap, a film's efficiency would be 1.5%."]}, "run_times": {"this_property": ["HSE06 single point with band energies (14 atoms, 49 k-points, bands at 1 k-point): 28 s on 16 vCPUs (AMD EPYC).", "r²SCAN single point with independent-particle optics, 2 runs (14 atoms, 81 k-points): 18 s (1 k-point for the optics, 47 empty bands) and 4.8 min (73 empty bands) on 4 vCPUs (AMD EPYC).", "Together these used 28 vCPU-minutes."]}}